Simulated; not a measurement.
{"material": "amorphous SiO₂/largely crystalline HfO₂ with an oxide layer of 50% Dy and 50% Nb", "family": "dipole layers between amorphous silica and largely crystalline hafnia", "design": {"dopant": "Dy", "codopant": "Nb", "share": 50}, "added_cations_1e14_per_cm2": {"Dy": 3.63, "Nb": 3.63}, "method": "Learned potentials made this structure. NEP89 quenched the two films, and PET-MAD relaxed them, and then, with every mass set to 25 u, melted the middle of the stack at 5000 K, held it at 3200 K for 4.5 ps, cooled it to 1400 K in 9 ps and then to 100 K, and relaxed it. r²SCAN in our DFT code at 500 eV (PAW, Γ point, dipole correction) then relaxed it for up to 12 steps, towards 0.12 eV/Å. Atoms tagged 0 stayed where the potentials put them, and those tagged 2 moved as one body. The undoped stacks' and crystalline oxides' values were calculated beforehand in our DFT code, with the same PAW files. A threshold shift is the vacuum step of a blank, which is the same stack with a layer of HfO₂, less this stack's. The learned potential is poor for open 4f shells, so it melted Y in place of Dy, and only the DFT relaxation tells the two apart. There Dy is trivalent, with its 4f electrons held in the core, so their levels are left out of the gap.", "check_against_measurements": "This method missed its check: for six elements, differences between mean shifts were 0.32 V off, where 0.25 was allowed and predicting no change gives 0.44. That supports a large change's direction, and not its size. The other quantities are unchecked. Measured with Dy alone, in other stacks: about −0.25 V from a 1 nm cap, of which an unknown share reached the interface (Van Elshocht et al., Journal of Vacuum Science and Technology B 27, 209, 2009). No measured shift was compared for Nb.", "limits": "There is no silicon channel, gate metal or fixed charge, and the layer was put at the interface by hand. The potentials have no explicit long-range electrostatics. PET-MAD's energies favour large dipoles more than r²SCAN's do, so it probably exaggerates differences between layers. The slab's free faces can set its gap. The melt's height is fixed by an assumed volume for each oxide, which the added thickness mostly repeats.", "note": "This is one small glass. Its step scatters from glass to glass by 0.6 to 1.2 V, depending on the layer, so only the mean of many is a prediction. A state's shares are as our DFT code divides it among the atoms, and another division would give other shares.", "caution": "Some of these results are doubtful; see the notes after them.", "zero_of_the_shifts": "The blank only adds HfO₂ to HfO₂, which should shift nothing, yet its vacuum step lies 0.26 ± 0.05 V from that of the stack with no layer, for an unknown cause. So the zero of these shifts is unsure by about that much, and those from the blank were mostly more negative than the measured ones.", "threshold_shift_of_all_cells_V": {"mean": -0.308, "standard_error": 0.074, "cells": 126, "mean_from_the_stack_with_no_layer": -0.041}, "r2SCAN": {"vacuum_step_hafnia_less_silica_eV": -1.494, "slab_gap_eV": 2.962, "highest_filled_state_shares": {"O": 0.95, "Si": 0.03, "Hf": 0.01, "Nb": 0.0, "Dy": 0.01}, "lowest_empty_state_shares": {"O": 0.34, "Si": 0.0, "Hf": 0.04, "Nb": 0.61, "Dy": 0.0}, "threshold_shift_V": -0.43, "largest_force_left_eV_per_angstrom": 0.579, "dopants": {"Dy": {"effective_coordination_number": 5.18, "oxygen_bond_angstrom": 2.246, "share_of_its_oxygens_on_Si": 0.56, "share_of_its_oxygens_on_Hf": 0.33}, "Nb": {"effective_coordination_number": 4.35, "oxygen_bond_angstrom": 1.924, "share_of_its_oxygens_on_Si": 0.21, "share_of_its_oxygens_on_Hf": 0.58}}, "Si_O_Si_bridges": 42, "oxygens_on_one_Si": 12, "O_O_bonds": 0}, "structure_from_the_learned_potentials": {"cell_angstrom": [10.5, 10.5, 29.0], "elements": "O O O O O Si O Si O O O O Si O Si O Si O Si O O O O Si O Si Si Si O Si O O O Si O Si Si O Si Si O O Si O O Si O Si O O O O O O O Si Si O O O O Si O O O O O O Si O O Si O O O O Hf O Hf Hf Hf Hf O O O O O O O Hf O O O O O O Hf O Hf Hf O O O O O O Hf O O O O Hf O Hf O O O Hf O Hf O O O O Hf O O O O O Hf Hf Hf O O Hf Hf O O Hf O Hf Hf Hf O O O O O O O Nb O Nb Dy Nb Nb O O O Dy O Dy O O Dy O O", "tags": "111010001010100110011111111010010001111111010010001100111010000001000010112111222221212221211121221211112122112121212222221122122212111112112112111111111111111111111111", "positions_angstrom": [[5.039, 0.956, 10.611], [1.363, 5.464, 9.881], [5.984, 9.239, 9.524], [7.817, 4.798, 7.905], [0.308, 4.072, 11.978], [1.522, 1.25, 6.155], [5.402, 3.393, 7.648], [4.64, 0.647, 6.286], [5.277, 7.433, 13.826], [2.52, 8.545, 5.335], [4.31, 4.566, 9.727], [1.077, 5.396, 6.635], [4.878, 10.453, 9.321], [9.558, 6.74, 7.866], [8.636, 4.002, 6.749], [9.407, 1.212, 9.426], [1.951, 6.631, 10.835], [3.071, 0.876, 6.041], [10.462, 2.067, 8.508], [2.422, 7.762, 9.812], [0.79, 7.096, 11.813], [7.663, 6.964, 9.51], [8.922, 0.904, 16.205], [6.566, 7.903, 10.286], [5.879, 1.302, 13.238], [10.298, 7.122, 13.103], [4.375, 8.793, 13.794], [1.106, 8.886, 6.052], [7.58, 9.688, 14.102], [4.436, 5.568, 5.653], [0.708, 10.421, 5.592], [0.703, 3.053, 9.559], [4.964, 9.688, 5.652], [10.241, 6.297, 6.447], [1.336, 2.779, 5.549], [8.184, 9.17, 12.668], [4.648, 5.558, 10.989], [8.483, 10.471, 11.733], [4.774, 0.681, 12.193], [9.441, 1.153, 11.101], [3.222, 5.996, 11.645], [9.29, 4.962, 10.065], [2.011, 4.146, 6.181], [0.46, 1.092, 11.554], [1.316, 8.785, 7.679], [4.153, 4.334, 8.133], [8.134, 3.621, 14.495], [5.995, 3.208, 6.124], [0.04, 7.7, 5.669], [4.352, 5.691, 7.274], [5.308, 6.911, 10.441], [7.228, 8.24, 11.734], [7.597, 3.036, 6.018], [9.241, 5.176, 5.78], [3.287, 10.063, 9.334], [0.328, 4.355, 10.408], [1.744, 7.95, 15.101], [9.753, 3.099, 7.49], [4.782, 9.877, 14.94], [5.626, 4.54, 5.259], [3.855, 8.33, 7.573], [4.02, 8.399, 5.944], [4.667, 7.1, 5.208], [5.421, 1.825, 5.52], [1.115, 1.322, 7.7], [3.455, 1.371, 12.93], [2.792, 3.655, 7.535], [5.012, 0.698, 7.87], [2.661, 8.774, 8.596], [3.067, 4.83, 5.139], [5.583, 4.943, 12.205], [8.626, 5.834, 8.835], [2.658, 1.423, 15.702], [5.732, 3.072, 19.682], [2.206, 2.023, 23.859], [4.44, 0.09, 18.002], [4.045, 9.689, 19.719], [7.311, 0.534, 18.252], [7.456, 8.421, 23.432], [2.205, 5.835, 22.337], [0.456, 8.422, 23.435], [0.456, 3.171, 23.434], [7.456, 6.948, 22.044], [7.167, 5.835, 18.285], [0.455, 9.673, 21.85], [3.878, 2.961, 17.76], [0.457, 1.7, 22.045], [5.707, 7.276, 23.858], [0.456, 4.423, 21.852], [2.207, 6.634, 18.215], [9.204, 9.715, 23.806], [2.826, 8.397, 13.975], [1.675, 3.732, 15.063], [5.85, 8.322, 19.788], [9.205, 2.023, 23.858], [9.188, 0.417, 20.128], [3.957, 8.421, 23.436], [7.455, 1.698, 22.044], [5.55, 1.687, 18.156], [5.705, 5.835, 22.336], [2.159, 5.601, 20.193], [7.589, 3.212, 17.734], [5.676, 5.528, 20.248], [5.516, 7.825, 16.98], [2.206, 7.274, 23.861], [9.088, 8.362, 20.104], [5.705, 0.586, 22.334], [9.206, 7.274, 23.86], [5.704, 0.393, 20.232], [7.899, 8.522, 17.878], [3.954, 4.421, 21.853], [0.298, 9.503, 19.721], [7.455, 9.672, 21.849], [7.901, 4.591, 16.246], [3.954, 9.671, 21.851], [2.259, 2.978, 19.987], [2.203, 9.716, 23.809], [2.205, 0.586, 22.335], [0.456, 6.949, 22.045], [9.206, 0.586, 22.333], [5.706, 2.025, 23.859], [5.705, 4.467, 23.811], [0.544, 7.705, 18.661], [9.177, 5.595, 20.056], [7.456, 3.17, 23.435], [3.956, 1.699, 22.046], [4.077, 5.553, 18.202], [3.955, 6.947, 22.048], [7.454, 4.422, 21.851], [2.203, 4.466, 23.811], [7.454, 4.314, 19.667], [9.206, 5.835, 22.336], [7.484, 9.569, 19.721], [4.651, 3.338, 14.643], [9.376, 3.082, 19.552], [0.484, 0.579, 15.963], [3.943, 4.125, 19.705], [9.205, 4.464, 23.808], [2.164, 10.339, 20.126], [9.115, 1.514, 18.226], [5.706, 9.716, 23.808], [0.682, 4.059, 19.804], [9.061, 6.986, 18.461], [3.956, 3.17, 23.436], [10.474, 1.382, 14.234], [3.403, 5.632, 14.697], [8.625, 2.375, 11.861], [9.633, 8.592, 13.033], [1.426, 4.704, 17.904], [3.549, 7.876, 19.041], [0.692, 6.936, 14.422], [2.101, 3.249, 16.695], [9.33, 5.786, 16.856], [5.017, 5.533, 14.181], [6.674, 9.618, 16.204], [4.467, 1.569, 14.835], [5.434, 6.92, 18.513], [0.928, 9.265, 15.558], [4.615, 9.561, 12.362], [2.374, 7.297, 16.422], [8.214, 1.438, 14.059], [9.076, 6.107, 13.099], [8.234, 4.413, 12.359], [6.255, 5.44, 15.611], [5.947, 1.382, 16.087], [1.374, 2.37, 12.977], [0.545, 2.338, 17.255], [0.046, 0.014, 18.029]]}, "structure_after_r2SCAN": {"cell_angstrom": [10.5, 10.5, 29.0], "elements": "O O O O O Si O Si O O O O Si O Si O Si O Si O O O O Si O Si Si Si O Si O O O Si O Si Si O Si Si O O Si O O Si O Si O O O O O O O Si Si O O O O Si O O O O O O Si O O Si O O O O Hf O Hf Hf Hf Hf O O O O O O O Hf O O O O O O Hf O Hf Hf O O O O O O Hf O O O O Hf O Hf O O O Hf O Hf O O O O Hf O O O O O Hf Hf Hf O O Hf Hf O O Hf O Hf Hf Hf O O O O O O O Nb O Nb Dy Nb Nb O O O Dy O Dy O O Dy O O", "tags": "111010001010100110011111111010010001111111010010001100111010000001000010112111222221212221211121221211112122112121212222221122122212111112112112111111111111111111111111", "positions_angstrom": [[5.105, 0.965, 10.496], [1.344, 5.497, 9.696], [5.952, 9.188, 9.414], [7.817, 4.798, 7.905], [0.576, 4.169, 11.881], [1.522, 1.25, 6.155], [5.402, 3.393, 7.648], [4.64, 0.647, 6.286], [4.785, 7.342, 13.689], [2.52, 8.545, 5.335], [4.278, 4.535, 9.728], [1.077, 5.396, 6.635], [4.87, 10.419, 9.267], [9.558, 6.74, 7.866], [8.636, 4.002, 6.749], [9.321, 1.21, 9.313], [1.907, 6.599, 10.735], [3.071, 0.876, 6.041], [10.462, 2.067, 8.508], [2.48, 7.761, 9.813], [0.706, 7.067, 11.645], [7.613, 6.913, 9.519], [8.745, 1.116, 15.94], [6.483, 7.871, 10.223], [5.802, 1.333, 13.089], [10.164, 7.083, 12.886], [4.131, 8.834, 13.586], [1.106, 8.886, 6.052], [7.49, 9.717, 13.984], [4.436, 5.568, 5.653], [0.708, 10.421, 5.592], [0.692, 3.032, 9.561], [4.964, 9.688, 5.652], [10.241, 6.297, 6.447], [1.336, 2.779, 5.549], [8.069, 9.22, 12.548], [4.578, 5.548, 10.979], [8.328, 10.581, 11.682], [4.759, 0.658, 12.038], [9.33, 1.196, 10.978], [3.126, 5.94, 11.627], [9.298, 4.954, 10.044], [2.011, 4.146, 6.181], [0.343, 1.032, 11.398], [1.316, 8.785, 7.679], [4.153, 4.334, 8.133], [7.902, 3.705, 14.256], [5.995, 3.208, 6.124], [0.04, 7.7, 5.669], [4.352, 5.691, 7.274], [5.221, 6.895, 10.393], [7.096, 8.278, 11.662], [7.597, 3.036, 6.018], [9.241, 5.176, 5.78], [3.273, 10.075, 9.324], [0.358, 4.388, 10.338], [1.463, 8.221, 14.787], [9.753, 3.099, 7.49], [4.569, 9.936, 14.714], [5.626, 4.54, 5.259], [3.855, 8.33, 7.573], [4.02, 8.399, 5.944], [4.667, 7.1, 5.208], [5.421, 1.825, 5.52], [1.115, 1.322, 7.7], [3.388, 1.296, 12.703], [2.792, 3.655, 7.535], [5.012, 0.698, 7.87], [2.661, 8.774, 8.596], [3.067, 4.83, 5.139], [5.498, 4.94, 12.174], [8.626, 5.834, 8.835], [2.435, 1.534, 15.351], [5.548, 3.276, 19.314], [2.013, 2.199, 23.493], [4.172, 0.257, 17.666], [3.839, 9.837, 19.373], [7.118, 0.718, 17.925], [7.263, 8.597, 23.066], [2.011, 6.01, 21.971], [0.262, 8.598, 23.069], [0.263, 3.346, 23.068], [7.263, 7.124, 21.678], [7.019, 5.993, 17.96], [0.262, 9.848, 21.484], [3.666, 3.115, 17.4], [0.263, 1.875, 21.679], [5.513, 7.452, 23.492], [0.263, 4.598, 21.486], [2.054, 6.846, 17.801], [9.01, 9.891, 23.44], [2.526, 8.628, 13.622], [1.367, 3.772, 14.649], [5.676, 8.511, 19.452], [9.011, 2.199, 23.492], [9.0, 0.579, 19.777], [3.763, 8.596, 23.07], [7.261, 1.874, 21.678], [5.314, 1.821, 17.88], [5.512, 6.01, 21.97], [1.973, 5.783, 19.817], [7.507, 3.388, 17.425], [5.488, 5.722, 19.892], [5.4, 7.945, 16.654], [2.012, 7.45, 23.495], [8.905, 8.527, 19.771], [5.511, 0.761, 21.968], [9.012, 7.45, 23.494], [5.483, 0.586, 19.854], [7.747, 8.708, 17.552], [3.76, 4.596, 21.487], [0.124, 9.659, 19.367], [7.262, 9.847, 21.483], [7.767, 4.741, 15.948], [3.76, 9.846, 21.485], [2.065, 3.173, 19.625], [2.01, 9.892, 23.443], [2.011, 0.761, 21.969], [0.262, 7.124, 21.679], [9.012, 0.762, 21.967], [5.512, 2.201, 23.493], [5.511, 4.642, 23.445], [0.381, 7.861, 18.335], [9.015, 5.769, 19.7], [7.262, 3.346, 23.069], [3.762, 1.874, 21.68], [3.901, 5.734, 17.869], [3.762, 7.123, 21.682], [7.26, 4.597, 21.485], [2.009, 4.641, 23.446], [7.296, 4.474, 19.328], [9.012, 6.011, 21.97], [7.31, 9.74, 19.376], [4.313, 3.417, 14.26], [9.186, 3.258, 19.285], [0.313, 0.802, 15.681], [3.74, 4.315, 19.35], [9.012, 4.64, 23.442], [1.973, 10.498, 19.78], [8.941, 1.702, 17.931], [5.513, 9.892, 23.442], [0.499, 4.255, 19.432], [8.895, 7.159, 18.121], [3.762, 3.346, 23.07], [10.275, 1.552, 13.966], [3.2, 5.492, 15.34], [8.579, 2.509, 11.65], [9.503, 8.555, 12.762], [1.208, 4.964, 17.515], [3.389, 8.016, 18.723], [0.546, 7.008, 14.241], [1.917, 3.551, 16.305], [9.155, 6.006, 16.486], [4.589, 5.49, 14.253], [6.516, 9.781, 15.96], [4.249, 1.622, 14.598], [5.266, 7.08, 18.21], [0.538, 9.482, 15.12], [4.582, 9.537, 12.173], [2.203, 7.811, 16.142], [8.065, 1.535, 13.815], [8.971, 6.037, 12.864], [7.86, 4.467, 12.183], [6.035, 5.479, 15.401], [5.726, 1.537, 15.826], [1.328, 2.344, 12.741], [0.42, 2.582, 16.991], [-0.11, 0.21, 17.707]]}, "notes_on_the_results": {"known_limit": "Where our DFT code holds a lanthanide's 4f shell in the core, it uses pslibrary's PAW files with an added f projector. That projector was set by agreement with VASP, so a repeat in VASP isn't wholly independent. "}, "run_times": ["melt and quench of 2 cells with the learned potential PET-MAD, 64 runs (168 atoms): 1,987 to 5,715 s each on 4 vCPUs (AMD EPYC, Intel Xeon).", "r²SCAN relaxation in our DFT code, 127 runs (168 atoms): 121 to 622 s each on 16 vCPUs (AMD EPYC, Intel Xeon).", "HSE06 single point in our DFT code, 4 runs (168 atoms): 424 to 1,151 s each on 16 vCPUs (AMD EPYC, Intel Xeon)."]}